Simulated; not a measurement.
{"formula": "Rb6ZrF12", "space_group": "R-3", "property": "electric field gradients and quadrupole couplings", "method": {"name": "r²SCAN", "program": "dft", "known_error": "In our tests on 74 crystals, none a known magnet or with a U, 83 quadrupole couplings lay typically 10% from the measured ones, but small ones can be far off, and in four salts with nearly degenerate d orbitals Fe's Mössbauer splittings were mostly 1.6 to 3 times too large."}, "notes": ["The gradients are for atoms at rest. Vzz is the tensor's principal value of largest size. A coupling is the size of eQVzz/h, for the isotope's tabulated quadrupole moment Q (Stone, IAEA, INDC(NDS)-0833, 2021). A site's number counts its element's sites in the structure's order.", "The gradients are those of the magnetic state, whose order, uneven filling of the orbitals or slight distortion can give a site a gradient or an asymmetry that the structure's symmetry forbids. Where it makes a site's atoms differ, the largest is given. An NQR line leaves out the hyperfine field of that order, which would split it.", "The remaining notes are on the crystal's structure and ground state.", "r²SCAN can give a metal moments that are too large, or that the real one lacks, and can choose the wrong order."], "caution": "Some of these results are doubtful; see the notes after them.", "structure": {"cell": {"a": 11.626, "c": 10.828}, "sites": [["Rb", "18f", 0.0681, 0.4773, 0.3173], ["Zr", "3a", 0, 0, 0], ["F", "18f", 0.0427, 0.1616, 0.8971], ["F", "18f", 0.0742, 0.2551, 0.3925]], "relaxed_in": "r²SCAN", "starting_structure": "a calculated one from the Alexandria database"}, "values": {"sites": {"Rb": {"Vzz_1e21_V_per_m2": -3.99, "asymmetry": 0.81, "Vzz_axis": "at 37° to its shortest bond (to F)", "isotope": "87Rb", "quadrupole_coupling_size_MHz": 12.9, "highest_NQR_line_MHz": 7.1}, "Zr": {"Vzz_1e21_V_per_m2": 4.3, "asymmetry": 0.0, "isotope": "91Zr", "quadrupole_coupling_size_MHz": 18.3, "highest_NQR_line_MHz": 5.49}, "F1": {"Vzz_1e21_V_per_m2": 2.18, "asymmetry": 0.17}, "F2": {"Vzz_1e21_V_per_m2": 16.5, "asymmetry": 0.03}}}, "ground_state": {"method": "r²SCAN", "program": "dft", "energy_above_hull_meV_per_atom": 70, "magnetic_order": "ferromagnetic", "kind_of_order_is_decided_in_this_method": false}, "notes_on_the_results": {"notes": ["At Zr, F1 and F2, a coarser mesh of k-points may change the gradient by up to a quarter, or by 0.04 × 10²¹ V/m² where it is small.", "Where the asymmetry is near 1, Vzz's sign and axis say little.", "The remaining notes are on the crystal's structure and ground state.", "The magnetic order is undecided, since the lowest states are too close to rank with confidence.", "The ground state's Fermi level lies less than 0.1 eV above a gap of about 1.1 eV, with 1 electron between them for every 19 atoms, and less than 0.1 eV below a gap of about 5.5 eV, with 2 holes between them for every 19 atoms. The crystal's carriers and moments are those of holes in its anions' p bands. A functional without exact exchange spreads such holes too far, and so can a hybrid on the same symmetric structure. A real crystal would probably trap them, on single anions or in bonds between two, and not be a magnetic metal."]}, "run_times": {"this_property": ["r²SCAN single point with electric field gradients, 2 runs (19 atoms, spin-polarised): 51 s (250 k-points) and 85 s (540 k-points) on 16 vCPUs (Intel Xeon)."]}}